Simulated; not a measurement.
{"formula": "NaPb2NpBr8", "space_group": "P2/m", "property": "magnetic ground state among collinear orders", "method": {"name": "r²SCAN+rVV10", "program": "dft", "known_error": "On compounds of Ce, Yb and the actinides in our tests, it told rightly whether a magnet has a net moment or is an antiferromagnet in 29 of 41, and gave moments to 30 of 43 that have no magnetic order."}, "notes": ["The moments are spins alone, and a site's is that within a sphere whose radius is about 0.4 of its atom's shortest bond.", "The values with spin–orbit coupling rest on a further run, with no atom moved and the spins started along c. All the others leave it out. A small change in an actinide's spin doesn't show that the coupling matters little.", "A partly filled 5f shell has several states in r²SCAN, and a calculation can end in one that is up to 0.1 eV per atom above the lowest, with another gap and another ranking of the magnetic orders.", "The moments on neptunium are the spins alone, without the orbital moment, which opposes the spin and is usually as large or larger. The real moments on neptunium, and their order, may be quite different, or they may vanish.", "r²SCAN puts the filled 5f levels of neptunium too high and the empty ones too low, so the real gap may be much wider than r²SCAN's, as it was by 1.5 to 2 eV in our tests of three dioxides.", "With spin–orbit coupling a gap in r²SCAN+rVV10 is usually too narrow, so it needn't be nearer the real one than the gap without."], "caution": "Some of these results are doubtful; see the notes after them.", "values": {"magnetic_order": "ferromagnetic", "kind_of_order_is_decided_in_this_method": false, "net_moment_μB_per_formula_unit": 4.0, "magnetisation_T": 0.11, "site_moments_μB": {"Np": 3.76}, "with_spin_orbit": {"sizes_of_spin_moments_μB": {"Np": 3.62}, "net_spin_moment_μB_per_formula_unit": 3.88}, "without_it_on_the_same_k_points": {"sizes_of_spin_moments_μB": {"Np": 3.76}, "net_spin_moment_μB_per_formula_unit": 4.0}, "list_of_orders": [{"order": "spins opposed in none of the Np–Np pairs at 6.75 Å, all at 7.03 Å and all at 8.77 Å", "energy_meV_per_magnetic_atom": -1.3}, {"order": "parallel spins", "energy_meV_per_magnetic_atom": 0}, {"order": "spins opposed in none of the Np–Np pairs at 6.75 Å, none at 7.03 Å and all at 8.77 Å", "energy_meV_per_magnetic_atom": 0.0}, {"order": "spins opposed in all of the Np–Np pairs at 6.75 Å, all at 7.03 Å and none at 8.77 Å", "energy_meV_per_magnetic_atom": 0.2}]}, "structure": {"cell": {"a": 6.752, "b": 8.768, "c": 7.031, "beta": 90.34}, "sites": [["Na", "1a", 0, 0, 0], ["Pb", "2l", 0.5, 0.2401, 0.5], ["Np", "1b", 0, 0.5, 0], ["Br", "2m", 0.2449, 0, 0.6532], ["Br", "2n", 0.2342, 0.5, 0.6563], ["Br", "4o", 0.2486, 0.2556, 0.1416]], "relaxed_in": "r²SCAN+rVV10", "starting_structure": "a calculated one from the Alexandria database"}, "ground_state": {"method": "r²SCAN+rVV10", "program": "dft", "energy_above_hull_meV_per_atom": 59}, "notes_on_the_results": {"notes": ["By their coarse meshes of k-points, the list's energies can be several meV off.", "The magnetic order is undecided, since the lowest states are too close to rank with confidence. One of them has opposed spins and no net moment, and the values are for another.", "This is the lowest state found from eight collinear starts. The list's distances and energies, per Np, are from rougher runs with fewer k-points, on the structure relaxed from parallel spins. With the full k-points, and relaxed only where that promised a gain, the best other state lies 0.1 meV per Np higher. The gap depends on the order: in r²SCAN+rVV10 and on the same k-points, another state, with opposed spins and no net moment, has a gap that is 0.07 eV wider. The list leaves out further states, from +0.3 up.", "A run with spin–orbit coupling can settle in several states, so it was started both afresh and from the saved density of a run without the coupling. The start from the density gives the values with the coupling, since it ended 13 meV per Np atom below the fresh start, which had a gap of 1.28 eV. These starts can't rule out a still lower state. Each run that read the density was on the DFT code, and its time includes a repeat of the run that saved it."]}}